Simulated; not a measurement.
{"formula": "Zr6RhBi", "space_group": "Pm-3", "property": "orbital make-up of the electronic states", "method": {"name": "r²SCAN, with Löwdin's projections of the states", "program": "our DFT code", "known_error": "In our tests on 61 crystals, our DFT code and VASP agreed within 0.05 eV on a centre and 1 point on a share nine times in ten, but another choice of orbitals often changes a share by 10 to 60% of itself, and typically moves a centre by 0.1 eV, or by 0.3 for an early metal's d and 0.7 for a metal's p."}, "notes": ["Our DFT code projects the states on free atoms' orbitals, made orthogonal by Löwdin's method, and our own script averages over energy, so counts and shares are approximate.", "A shell's centre is the mean energy of the middle 80% of its filled states, over all its element's atoms, and its marks are the means around their 10% and 90% points. Its count includes its share of the bonds, so a formally empty shell has one too.", "Energies are from the Fermi level, and states are counted down to −12 eV, or −17 for Zr 4d, Bi 6s and Bi 6p. A shell may have gaps between its marks, so its centre is a mean and needn't be a level. Weight in a distant band can pull a mark far out, and the centre too.", "Densities of states are of both spins, and are converged to about 5%, except beside narrow peaks and in dips. Those at the Fermi level are averaged over about 0.1 eV, so beside a steep edge they take in its tail.", "The rest of the states lies in shells that aren't named, such as most elements' outer s, or in no orbital, as between the atoms. Most metals' empty p shells aren't projected on, so their neighbours' counts and shares take in part of that weight.", "These states are calculated without spin–orbit coupling, which would split Bi 6p."], "structure": {"cell": {"a": 5.555}, "sites": [["Zr", "6f", 0.2384, 0, 0.5], ["Rh", "1a", 0, 0, 0], ["Bi", "1b", 0.5, 0.5, 0.5]], "relaxed_in": "r²SCAN", "starting_structure": "a calculated one from the Alexandria database"}, "values": {"filled_shells": {"Zr 4d": {"electrons_per_atom": 3.1, "centre_eV": -1.38, "lower_mark_eV": -3.5, "upper_mark_eV": -0.2}, "Rh 4d": {"electrons_per_atom": 8.2, "centre_eV": -2.31, "lower_mark_eV": -2.8, "upper_mark_eV": -0.9}, "Bi 6s": {"electrons_per_atom": 1.6, "centre_eV": -11.93, "lower_mark_eV": -12.1, "upper_mark_eV": -9.7}, "Bi 6p": {"electrons_per_atom": 3.5, "centre_eV": -3.82, "lower_mark_eV": -4.8, "upper_mark_eV": -1.8}}, "states_at_the_fermi_level_per_eV_per_atom": 1.09, "mean_states_per_eV_per_atom_in_ranges_from_the_fermi_level": {"−1.5 to 0 eV": 1.28, "−0.3 to 0 eV": 1.32, "0 to 0.3 eV": 0.66, "0 to 1.5 eV": 0.92}, "shares_at_the_fermi_level_percent": {"Zr 4d": 83, "Rh 4d": 4, "Bi 6p": 2, "the rest": 11}, "states_at_the_fermi_level_per_eV_per_atom_of_its_element": {"Zr 4d": 1.21, "Rh 4d": 0.35, "Bi 6s": 0.019, "Bi 6p": 0.15}}, "ground_state": {"method": "r²SCAN", "program": "our DFT code", "energy_above_hull_meV_per_atom": 102, "magnetic_order": "none"}, "notes_on_the_results": {"notes": ["Within 1.5 eV of the Fermi level the density of states, per eV and atom and averaged over about 0.1 eV, is highest (1.60) at +0.90 eV. It stays above half of that from +0.73 to +1.38 eV. Within 1.5 eV of the Fermi level it is lowest (0.48) at +0.25 eV."]}, "run_times": {"this_property": ["Our DFT code, r²SCAN single point with density of states (8 atoms, 7×7×7 k-mesh, 12×12×12 k-mesh for the density of states): 46 s on 4 vCPUs (Intel Xeon)."]}}